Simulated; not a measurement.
{"formula": "ScZrRuPd", "space_group": "F-43m", "property": "Mössbauer parameters", "of": {"nucleus": "99Ru"}, "method": {"name": "r²SCAN", "program": "dft", "known_error": "In our tests its isomer shifts missed 11 measured ones by 0.06 mm/s on average, of a range of 1.9."}, "notes": ["The parameters are for atoms at rest. Velocities are for the γ ray of 89.4 keV.", "The isomer shift is against Ru metal, from the density at the nucleus by a straight line that is fitted to the measured shifts of 11 sites. Four of those are complex ions, which we calculated in salts of our own choice."], "structure": {"cell": {"a": 6.54}, "sites": [["Sc", "4a", 0, 0, 0], ["Zr", "4b", 0.5, 0.5, 0.5], ["Ru", "4c", 0.25, 0.25, 0.25], ["Pd", "4d", 0.75, 0.75, 0.75]], "relaxed_in": "r²SCAN", "starting_structure": "a calculated one from the Alexandria database"}, "values": {"sites": {"Ru": {"isomer_shift_mm_per_s": 0.11, "quadrupole_coupling_mm_per_s": 0}}}, "ground_state": {"method": "r²SCAN", "program": "dft", "energy_above_hull_meV_per_atom": 94, "magnetic_order": "none"}, "notes_on_the_results": {"notes": ["By Löwdin's projections, Ru's d orbitals hold 7.55 electrons. These counts move charge from anions to cations, so they compare only between sites with like neighbours, and to about 0.03 electron."]}, "run_times": {"this_property": ["r²SCAN single point with electric field gradients, 2 runs (4 atoms): 14 s (18×18×18 k-mesh) and 45 s (24×24×24 k-mesh) on 4 vCPUs.", "r²SCAN single point (4 atoms, 15×15×15 k-mesh): 21 s on 4 vCPUs (Intel Xeon).", "Together these used 5.3 vCPU-minutes."]}}